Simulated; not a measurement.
{"formula": "MnTiV2O6", "space_group": "P1", "property": "band gap", "method": {"name": "HSE06, without phonons or spin–orbit coupling", "program": "dft", "known_error": "In our tests on 44 magnetic insulators of 3d metals, HSE06 missed the measured gap, mostly an edge of absorption, by 0.7 eV on average, and was usually too wide."}, "notes": ["The least direct gap is taken within one spin.", "HSE06's band edges were sought on its k-mesh, at points where the ground state's bands lie at or near their edges, and where its own levels pointed to a narrower gap. So a place that symmetry doesn't fix is usually taken from those bands, and is only rough.", "HSE06 can hold up moments and open a false gap in a compound that is really a metal, as many with one d electron or a mixed valence are.", "Coordinates of k are in the reciprocal axes of the conventional cell.", "The remaining notes are on the crystal's structure and ground state.", "r²SCAN+U can choose the wrong magnetic order, or give one to a crystal that really has none.", "With a U, an order of the d orbitals can distort a crystal far more than it really does."], "caution": "The crystal's structure or ground state is in some doubt; see the notes after the results.", "values": {"band_gap_eV": 2.28, "gap_type": "indirect", "valence_top_at": "near k = (0.22, 0.17, 0)", "conduction_bottom_at": "near k = (0.42, 0.23, 0.23)", "least_direct_gap_eV": 2.34, "least_direct_gap_at": "near k = (0.31, 0.2, 0.12)", "sizes_of_the_largest_moments_within_atomic_spheres_μB": {"Mn": 4.09, "V": 1.54}}, "structure": {"cell": {"a": 5.09, "b": 5.098, "c": 5.462, "alpha": 89.73, "beta": 62.58, "gamma": 60.58}, "sites": [["Mn", "1a", 0, 0, 0], ["Ti", "1a", 0.9942, 0.5055, 0.5253], ["V", "1a", 0.5825, 0.707, 0.1324], ["V", "1a", 0.5826, 0.203, 0.6313], ["O", "1a", 0.0756, 0.5893, 0.8379], ["O", "1a", 0.0921, 0.7953, 0.3506], ["O", "1a", 0.4466, 0.1263, 0.3555], ["O", "1a", 0.5, 0.9173, 0.8358], ["O", "1a", 0.7552, 0.329, 0.8288], ["O", "1a", 0.7656, 0.4395, 0.3548]], "relaxed_in": "r²SCAN+U (U = 1.7 eV on Mn, 1.4 eV on Ti and 1 eV on V)", "starting_structure": "a calculated one from the Alexandria database"}, "ground_state": {"method": "r²SCAN+U", "program": "dft", "energy_above_hull_meV_per_atom": 29, "band_gap_eV": 0.96, "magnetic_order": "ferrimagnetic"}, "notes_on_the_results": {"notes": ["Both edges belong to the minority spin.", "The remaining notes are on the crystal's structure and ground state.", "The crystal's relaxation began in space group R3 with 10 atoms in the primitive cell, and didn't keep that symmetry."]}, "run_times": {"this_property": ["HSE06 single point with band energies (10 atoms, 4×4×4 k-mesh, bands at 5 k-points, spin-polarised): 52 s on 16 vCPUs (AMD EPYC)."]}}